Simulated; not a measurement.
{"material": "Cu(111) on AlN(11−20) (wurtzite structure)", "family": "metal films on covalent crystals", "design": {"metal": "Cu(111)", "substrate": "AlN(11-20)"}, "interface": "Cu(111) on AlN(11−20) (wurtzite structure)", "metal_structure": "fcc", "model": "A clean film on a clean face, at 0 K. It is strained to a common cell with at least six of its atoms to a layer, and never to a smaller one or a multiple of that, even where the two lattices match, so it usually meets the face at many different sites. The work of adhesion is the work to part them, or twice the metal's surface energy if that is less. The contact angle follows from it by the Young–Dupré equation.", "method": "r²SCAN+rVV10 with PAW at 450 eV, in the DFT code. The learned potential PET-MAD searched for the face's reconstruction and the film's placing, and DFT relaxed the lowest that it found, with the ceramic's lower half held and the film's outer layers rigid. There is no dipole correction. Each material's crystal and surface energy, and an insulator's band edges, were calculated once beforehand, and aren't among this design's timed runs.", "check_against_measurements": {"summary": "This method failed its check. The work of adhesion was compared with published wetting, mostly read at second hand. Nearly all is of liquid drops, whose works were divided by 0.78, the median ratio of the liquids' measured tensions to the calculated surface energies. On 27 pairs, changes were 0.65 J/m² off, where 0.45 was allowed and predicting none gives 0.61, and the values were 0.7 J/m² too high on average, perhaps because the measured faces were oxidised. Changes of metal on one crystal were 0.44 off, against 0.70, and changes of crystal 0.92, against 0.36. The angle was not scored, and the height and the barrier are unchecked. Only six of the listed crystals were compared, and no film of Sb, Bi or a compound.", "properties": {}}, "work_of_adhesion_J_per_m2": 1.71, "work_to_part_J_per_m2": 1.71, "work_to_part_before_sides_relax_J_per_m2": 2.28, "work_to_part_by_PET_MAD_J_per_m2": 1.4, "given_back_as_sides_relax_J_per_m2": {"film": 0.26, "ceramic": 0.3}, "contact_angle_degrees": 94, "metal_surface_energy_J_per_m2": 1.85, "ceramic_surface_energy_mean_of_both_faces_J_per_m2": 2.71, "first_layer_above_highest_ceramic_atom_angstrom": 2.03, "first_layer_to_nearest_ceramic_atom": {"Cu–Al": {"least_angstrom": 2.4, "mean_angstrom": 2.61, "film_atoms": 15, "film_atoms_near_the_least": 13, "near_means_within_angstrom": 0.35}, "Cu–N": {"least_angstrom": 2.03, "mean_angstrom": 2.59, "film_atoms": 15, "film_atoms_near_the_least": 6, "near_means_within_angstrom": 0.35}}, "in_the_top_angstrom_of_a_cell_of_the_bare_face": "2 N and 2 Al", "area_angstrom2": 80.2, "film_principal_strains": [0.0304, -0.0552], "angle_as_laid_between_film_shortest_in_plane_bond_and_face_shortest_repeat_degrees": 17.2, "k_mesh": [4, 3, 1], "electron_barrier_with_HSE06_edges_eV": 2.99, "ceramic_HSE06_gap_on_its_mesh_eV": 5.63, "barrier_range_over_the_middle_atoms_eV": 0.12, "barrier_definition": "The bulk's HSE06 conduction edge, lined up on the electrostatic potential at the slab's middle atoms, less the slab's r²SCAN+rVV10 Fermi level. The range is the span of those atoms' line-ups. That span is between single sites of a thin, relaxed slab, and isn't the mean's error. In 173 test designs the innermost atoms alone moved the mean by at most about 0.25 eV.", "bulk_HSE06_and_r2SCAN_edges_seconds_on_16_CPUs": 20, "structure_relaxed_by_PET_MAD": {"cell_angstrom": [[-5.374, 4.973, 0.0], [-5.374, -9.945, 0.0], [0.0, 0.0, 27.042]], "elements": ["Al", "Al", "Al", "Al", "Al", "Al", "N", "N", "N", "N", "N", "N", "Al", "Al", "Al", "N", "N", "N", "Al", "Al", "Al", "N", "N", "N", "Al", "Al", "Al", "N", "N", "N", "Al", "Al", "Al", "N", "N", "N", "Al", "Al", "Al", "Al", "Al", "Al", "N", "N", "N", "N", "N", "N", "Al", "Al", "Al", "Al", "Al", "Al", "N", "N", "N", "N", "N", "N", "Al", "Al", "Al", "N", "N", "N", "Al", "Al", "Al", "N", "N", "N", "Cu", "Cu", "Cu", "Cu", "Cu", "Cu", "Cu", "Cu", "Cu", "Cu", "Cu", "Cu", "Cu", "Cu", "Cu", "Cu", "Cu", "Cu", "Cu", "Cu", "Cu", "Cu", "Cu", "Cu", "Cu", "Cu", "Cu", "Cu", "Cu", "Cu", "Cu", "Cu", "Cu", "Cu", "Cu", "Cu", "Cu", "Cu", "Cu", "Cu", "Cu", "Cu", "Cu", "Cu", "Cu", "Cu", "Cu", "Cu", "Cu", "Cu", "Cu", "Cu", "Cu", "Cu", "Cu", "Cu", "Cu", "Cu", "Cu", "Cu"], "positions_angstrom": [[-6.111, -5.057, 5.665], [-0.736, -0.084, 5.665], [-6.111, -0.084, 5.665], [-4.64, -7.544, 5.665], [-4.64, 2.401, 5.665], [-4.64, -2.572, 5.665], [-6.269, -1.848, 5.5], [-6.269, -6.821, 5.5], [-6.269, 3.124, 5.5], [-9.856, -4.335, 5.5], [-4.481, 0.638, 5.5], [-4.481, -4.335, 5.5], [-8.949, -4.956, 6.987], [-3.575, 0.017, 6.987], [-3.575, -4.956, 6.987], [-8.956, -1.881, 7.018], [-3.582, 3.092, 7.018], [-3.582, -1.881, 7.018], [-7.175, -2.469, 6.987], [-7.175, -7.442, 6.987], [-1.8, -2.469, 6.987], [-7.168, -4.367, 7.019], [-1.794, 0.606, 7.019], [-7.168, 0.606, 7.019], [-6.27, -4.969, 8.59], [-0.896, 0.004, 8.59], [-6.27, 0.004, 8.59], [-6.27, -1.894, 8.59], [-6.27, -6.867, 8.59], [-6.27, 3.078, 8.59], [-4.479, -7.456, 8.59], [-4.479, 2.49, 8.59], [-4.479, -2.483, 8.59], [-9.853, -4.38, 8.59], [-4.479, 0.592, 8.59], [-4.479, -4.38, 8.59], [-8.955, -4.972, 10.13], [-3.58, 0.001, 10.129], [-3.58, -4.971, 10.128], [-7.165, -2.482, 10.13], [-7.169, -7.461, 10.13], [-1.79, -2.485, 10.128], [-8.958, -1.896, 10.14], [-3.582, 3.078, 10.153], [-3.582, -1.897, 10.149], [-7.165, -4.38, 10.145], [-1.787, 0.589, 10.15], [-7.164, 0.59, 10.149], [-6.262, -4.977, 11.692], [-0.892, 0.002, 11.717], [-6.263, 0.0, 11.708], [-4.486, -7.464, 11.689], [-4.474, 2.491, 11.717], [-4.478, -2.491, 11.714], [-6.252, -1.888, 11.698], [-6.264, -6.865, 11.698], [-6.245, 3.09, 11.69], [-9.86, -4.38, 11.706], [-4.493, 0.604, 11.689], [-4.488, -4.377, 11.696], [-8.932, -4.982, 13.19], [-3.564, -0.029, 13.158], [-3.547, -5.003, 13.167], [-8.925, -1.878, 13.176], [-3.569, 3.086, 13.274], [-3.553, -1.869, 13.212], [-7.183, -2.505, 13.173], [-7.186, -7.482, 13.186], [-1.825, -2.502, 13.136], [-7.177, -4.366, 13.215], [-1.825, 0.615, 13.215], [-7.188, 0.621, 13.216], [-3.108, -2.087, 15.274], [-4.831, -0.415, 15.401], [-5.551, -2.774, 15.35], [-6.189, -5.108, 14.867], [-6.795, -7.342, 15.578], [-2.188, 0.308, 15.264], [-6.641, 1.146, 15.172], [-7.309, -1.151, 15.404], [-8.017, -3.557, 15.393], [-8.778, -5.896, 15.458], [-4.147, 1.851, 14.965], [-3.823, -4.451, 15.541], [-4.396, -6.792, 15.048], [-10.478, -4.15, 15.321], [-5.926, 3.484, 15.333], [-1.891, -1.251, 17.367], [-3.64, 0.406, 17.341], [-4.381, -1.918, 17.424], [-5.159, -4.212, 17.46], [-5.718, -6.52, 17.436], [-6.526, -8.887, 17.45], [-5.447, 2.027, 17.273], [-6.194, -0.252, 17.444], [-6.921, -2.58, 17.42], [-7.582, -4.95, 17.402], [-8.352, -7.256, 17.453], [-2.564, -3.551, 17.395], [-8.696, -0.922, 17.439], [-9.394, -3.25, 17.385], [-10.138, -5.578, 17.443], [-0.764, -0.385, 19.486], [-2.556, 1.273, 19.486], [-3.272, -1.048, 19.486], [-3.989, -3.368, 19.486], [-4.706, -5.689, 19.486], [-5.422, -8.009, 19.486], [-4.347, 2.93, 19.486], [-5.064, 0.61, 19.486], [-5.78, -1.711, 19.486], [-6.497, -4.031, 19.486], [-7.214, -6.352, 19.486], [-6.855, 2.267, 19.486], [-7.572, -0.053, 19.486], [-8.289, -2.374, 19.486], [-9.005, -4.694, 19.486], [-2.914, -2.374, 21.542], [-4.706, -0.716, 21.542], [-5.422, -3.037, 21.542], [-6.139, -5.357, 21.542], [-6.855, -7.678, 21.542], [-2.198, -0.053, 21.542], [-6.497, 0.941, 21.542], [-7.214, -1.379, 21.542], [-7.93, -3.7, 21.542], [-8.647, -6.02, 21.542], [-3.989, 1.604, 21.542], [-3.631, -4.694, 21.542], [-4.347, -7.015, 21.542], [-10.438, -4.363, 21.542], [-5.78, 3.262, 21.542]]}, "structure_relaxed_by_DFT": {"cell_angstrom": [[-5.374, 4.973, 0.0], [-5.374, -9.945, 0.0], [0.0, 0.0, 27.042]], "elements": ["Al", "Al", "Al", "Al", "Al", "Al", "N", "N", "N", "N", "N", "N", "Al", "Al", "Al", "N", "N", "N", "Al", "Al", "Al", "N", "N", "N", "Al", "Al", "Al", "N", "N", "N", "Al", "Al", "Al", "N", "N", "N", "Al", "Al", "Al", "Al", "Al", "Al", "N", "N", "N", "N", "N", "N", "Al", "Al", "Al", "Al", "Al", "Al", "N", "N", "N", "N", "N", "N", "Al", "Al", "Al", "N", "N", "N", "Al", "Al", "Al", "N", "N", "N", "Cu", "Cu", "Cu", "Cu", "Cu", "Cu", "Cu", "Cu", "Cu", "Cu", "Cu", "Cu", "Cu", "Cu", "Cu", "Cu", "Cu", "Cu", "Cu", "Cu", "Cu", "Cu", "Cu", "Cu", "Cu", "Cu", "Cu", "Cu", "Cu", "Cu", "Cu", "Cu", "Cu", "Cu", "Cu", "Cu", "Cu", "Cu", "Cu", "Cu", "Cu", "Cu", "Cu", "Cu", "Cu", "Cu", "Cu", "Cu", "Cu", "Cu", "Cu", "Cu", "Cu", "Cu", "Cu", "Cu", "Cu", "Cu", "Cu", "Cu"], "positions_angstrom": [[-6.111, -5.057, 5.665], [-0.736, -0.084, 5.665], [-6.111, -0.084, 5.665], [-4.64, -7.544, 5.665], [-4.64, 2.401, 5.665], [-4.64, -2.572, 5.665], [-6.269, -1.848, 5.5], [-6.269, -6.821, 5.5], [-6.269, 3.124, 5.5], [-9.856, -4.335, 5.5], [-4.481, 0.638, 5.5], [-4.481, -4.335, 5.5], [-8.949, -4.956, 6.987], [-3.575, 0.017, 6.987], [-3.575, -4.956, 6.987], [-8.956, -1.881, 7.018], [-3.582, 3.092, 7.018], [-3.582, -1.881, 7.018], [-7.175, -2.469, 6.987], [-7.175, -7.442, 6.987], [-1.8, -2.469, 6.987], [-7.168, -4.367, 7.019], [-1.794, 0.606, 7.019], [-7.168, 0.606, 7.019], [-6.27, -4.969, 8.59], [-0.896, 0.004, 8.59], [-6.27, 0.004, 8.59], [-6.27, -1.894, 8.59], [-6.27, -6.867, 8.59], [-6.27, 3.078, 8.59], [-4.479, -7.456, 8.59], [-4.479, 2.49, 8.59], [-4.479, -2.483, 8.59], [-9.853, -4.38, 8.59], [-4.479, 0.592, 8.59], [-4.479, -4.38, 8.59], [-8.956, -4.97, 10.133], [-3.581, 0.001, 10.13], [-3.581, -4.97, 10.131], [-7.164, -2.483, 10.136], [-7.167, -7.459, 10.133], [-1.79, -2.484, 10.127], [-8.956, -1.896, 10.132], [-3.58, 3.08, 10.144], [-3.581, -1.896, 10.14], [-7.167, -4.38, 10.136], [-1.791, 0.593, 10.138], [-7.166, 0.591, 10.138], [-6.263, -4.978, 11.688], [-0.898, 0.012, 11.709], [-6.266, 0.003, 11.703], [-4.482, -7.458, 11.69], [-4.472, 2.492, 11.712], [-4.477, -2.488, 11.711], [-6.251, -1.884, 11.691], [-6.262, -6.865, 11.689], [-6.238, 3.104, 11.666], [-9.864, -4.374, 11.694], [-4.497, 0.608, 11.671], [-4.493, -4.372, 11.681], [-8.947, -4.983, 13.192], [-3.582, -0.013, 13.164], [-3.547, -4.976, 13.172], [-8.903, -1.851, 13.143], [-3.567, 3.085, 13.249], [-3.541, -1.854, 13.182], [-7.166, -2.499, 13.194], [-7.178, -7.474, 13.205], [-1.811, -2.472, 13.127], [-7.197, -4.362, 13.177], [-1.84, 0.62, 13.189], [-7.193, 0.657, 13.171], [-3.135, -2.084, 15.233], [-4.843, -0.402, 15.397], [-5.576, -2.762, 15.359], [-6.21, -5.08, 14.818], [-6.812, -7.308, 15.574], [-2.187, 0.321, 15.237], [-6.667, 1.127, 15.134], [-7.335, -1.154, 15.418], [-8.041, -3.541, 15.403], [-8.806, -5.874, 15.451], [-4.148, 1.868, 14.962], [-3.85, -4.449, 15.527], [-4.418, -6.796, 14.973], [-10.5, -4.142, 15.317], [-5.952, 3.477, 15.332], [-1.909, -1.258, 17.354], [-3.649, 0.407, 17.331], [-4.385, -1.924, 17.402], [-5.175, -4.218, 17.441], [-5.723, -6.532, 17.426], [-6.541, -8.89, 17.427], [-5.462, 2.02, 17.274], [-6.203, -0.262, 17.427], [-6.938, -2.589, 17.425], [-7.579, -4.957, 17.38], [-8.367, -7.254, 17.429], [-2.575, -3.566, 17.365], [-8.713, -0.928, 17.423], [-9.405, -3.262, 17.389], [-10.159, -5.587, 17.426], [-0.766, -0.384, 19.461], [-2.558, 1.274, 19.461], [-3.274, -1.047, 19.461], [-3.991, -3.368, 19.461], [-4.708, -5.688, 19.461], [-5.424, -8.009, 19.461], [-4.349, 2.931, 19.461], [-5.066, 0.61, 19.461], [-5.783, -1.71, 19.461], [-6.499, -4.031, 19.461], [-7.216, -6.351, 19.461], [-6.858, 2.268, 19.461], [-7.574, -0.053, 19.461], [-8.291, -2.373, 19.461], [-9.007, -4.694, 19.461], [-2.916, -2.373, 21.517], [-4.708, -0.716, 21.517], [-5.424, -3.036, 21.517], [-6.141, -5.357, 21.517], [-6.858, -7.677, 21.517], [-2.2, -0.052, 21.517], [-6.499, 0.942, 21.517], [-7.216, -1.379, 21.517], [-7.932, -3.699, 21.517], [-8.649, -6.02, 21.517], [-3.991, 1.605, 21.517], [-3.633, -4.694, 21.517], [-4.349, -7.014, 21.517], [-10.44, -4.362, 21.517], [-5.783, 3.263, 21.517]]}, "run_times": ["search of a film's placings with PET-MAD (132 atoms): 128 s on 16 vCPUs (AMD EPYC).", "r²SCAN+rVV10 relaxation of a slab, 5 runs (60 to 132 atoms): 46 to 943 s each on 16 vCPUs (AMD EPYC, Intel Xeon).", "r²SCAN+rVV10 levels of a slab (132 atoms): 212 s on 16 vCPUs (Intel Xeon)."]}